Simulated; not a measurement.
{"material": "RuAl on 6H-SiC(000-1)", "family": "contacts to silicon carbide", "design": {"semiconductor": "6H-SiC", "face": "(000-1)", "contact": "RuAl"}, "name": "RuAl on 6H-SiC(000-1)", "semiconductor": "6H-SiC", "semiconductor_face": "(000-1)", "contact": "RuAl", "contact_structure": "CsCl type", "contact_space_group": "Pm-3m", "spin": "none, so any magnetic order is left out", "terminating_element": null, "segregated_element": null, "method": "Periodic cells of alternating semiconductor and contact, each with two interfaces and its own orientation of the contact, which takes the strain. The learned potential PET-MAD chose each cell's endings and arrangement. Our DFT code then relaxed all but the semiconductor's middle in r²SCAN (PAW, 480 eV). A barrier joins r²SCAN's Fermi level to the bulk's HSE06 band edges through the electrostatic potential in that middle, with spin–orbit coupling in the valence edge. It is the named face's, and the interface energy is the mean of that face's and the opposite one's. The interface energy is against the bulk semiconductor and the strained contact, whose strain energy is the learned potential's, at the chemical potentials given, which are in the middle of any range that is left free, and against the pure element for any added atoms. That with no reservoir has each cell at the potentials that favour it least, of those that the two crystals allow. A relaxation has settled once its forces are under 0.12 eV/Å and the next step promises under 0.03 eV, or once they are under 0.35 eV/Å and two steps have gained under 0.03 eV.", "check_against_measurements": {"summary": "This method failed its comparison with measurements on such contacts. Against 8 published barriers of cleanly laid or reacted contacts on bare 6H-SiC, it was 0.39 eV off (root mean square), and 0.18 eV too high on average. Seven more, on oxygen-covered 3C-SiC, were 0.71 eV too low. Over all 15, the difference between two contacts was 0.51 eV off, which is worse than the 0.41 eV of predicting none, and had the right sign in only 12 of 23 pairs that differ by 0.2 eV or more. Most compounds, and interface energies, are unchecked. The calculated gaps are 0.11 to 0.14 eV under the measured ones in Hara's thesis (Kyoto University). So these values are this method's, and aren't known to be a real contact's.", "properties": {}}, "notes": ["with one cell, the barrier is that of the arrangement found, and another search could give a different one", "on this polar face the barrier is rough, as the potential's slope in the semiconductor's middle is followed in a straight line to the face", "every interface is clean and at 0 K; the search lets the outer 3 to 4 Å of each crystal mix, which for a reactive metal can take up most or all of the contact, as that may be only 11 Å thick", "the search is short and can miss the lowest arrangement, and the barriers have no image lowering or band bending", "the k-mesh is shifted to leave out the zone's centre, so states at a band's very edge aren't sampled; a negative barrier means that the Fermi level lies in the band, and its size is rough", "VASP supplied the band edges' small steps from the k-mesh to the true extrema, and the spin–orbit shift", "the search could add or remove outer atoms, so the element that meets the contact needn't be the one that usually ends this face"], "electron_barrier_eV": 2.05, "hole_barrier_eV": 0.86, "hse06_band_gap_eV": 2.91, "interface_energy_J_per_m2": 2.19, "interface_energy_with_no_reservoir_J_per_m2": 2.49, "values_are": "means over the cells", "cells_without_a_result": 0, "barrier_standard_error_eV": 0.27, "barrier_standard_error_is": "from the 0.27 eV by which such a contact's cells usually scatter", "chemical_potentials_against_the_elements_eV": {"Si": -0.36, "C": -0.36, "Ru": -0.71, "Al": -0.71}, "cells": [{"contact_face": "(111)", "contact_strains_percent": [-3.5, -3.5], "area_angstrom2": 57.4, "formula": "C56Al29Ru29Si62", "electron_barrier_eV": 2.05, "hole_barrier_eV": 0.86, "interface_energy_J_per_m2": 2.19, "rough_electron_barrier_at_the_opposite_face_eV": 1.46, "k_mesh": [4, 4, 1], "largest_force_eV_per_angstrom": 0.071, "relaxation_settled": true, "thickest_mixed_layer_angstrom": 1.3, "contact_atoms": 58, "contact_atoms_over_3.6_angstrom_from_the_semiconductors": 36, "structure_from_the_learned_potential": {"lattice_angstrom": [[6.153, 5.329, 0.0], [-7.692, 2.664, 0.0], [-4.654, -1.82, 35.068]], "species": ["Ru", "Ru", "Ru", "Ru", "Al", "Al", "Al", "Al", "Ru", "Ru", "Ru", "Ru", "Al", "Al", "Al", "Al", "Si", "Si", "Si", "Si", "Si", "Si", "Si", "C", "C", "C", "C", "C", "C", "C", "Si", "Si", "Si", "Si", "Si", "Si", "Si", "C", "C", "C", "C", "C", "C", "C", "Si", "Si", "Si", "Si", "Si", "Si", "Si", "C", "C", "C", "C", "C", "C", "C", "Si", "Si", "Si", "Si", "Si", "Si", "Si", "C", "C", "C", "C", "C", "C", "C", "Si", "Si", "Si", "Si", "Si", "Si", "Si", "C", "C", "C", "C", "C", "C", "C", "Si", "Si", "Si", "Si", "Si", "Si", "Si", "C", "C", "C", "C", "C", "C", "C", "Si", "Si", "Si", "Si", "Si", "Si", "Si", "C", "C", "C", "C", "C", "C", "C", "Si", "Si", "Si", "Si", "Si", "Si", "Si", "C", "C", "C", "C", "C", "C", "C", "Ru", "Al", "Si", "Si", "Ru", "Si", "Si", "Si", "Si", "Ru", "Ru", "Ru", "Al", "Al", "Al", "Al", "Ru", "Ru", "Ru", "Ru", "Al", "Al", "Al", "Al", "Ru", "Ru", "Ru", "Ru", "Al", "Al", "Al", "Al", "Ru", "Ru", "Ru", "Ru", "Al", "Al", "Al", "Al", "Ru", "Ru", "Ru", "Ru", "Al", "Al", "Al", "Al"], "cartesian_positions_angstrom": [[-3.825, 2.234, -14.93], [-0.762, 4.88, -14.926], [-0.002, 0.908, -14.929], [3.085, 3.564, -14.839], [-5.377, 4.028, -14.07], [-1.53, 2.672, -14.074], [1.566, 5.328, -14.065], [-2.316, 6.661, -14.071], [0.008, 7.115, -13.129], [0.777, 3.131, -12.855], [-3.077, 4.445, -12.857], [3.862, 5.773, -12.852], [-3.912, 2.236, -12.53], [0.04, 0.832, -12.529], [-0.722, 4.957, -12.527], [3.082, 3.558, -12.355], [0.002, 7.108, -10.61], [1.429, 4.369, -10.482], [4.607, 4.574, -10.473], [-4.497, 4.385, -10.476], [-1.67, 4.446, -10.331], [-3.012, 1.66, -10.332], [0.067, 1.89, -10.326], [3.076, 3.556, -9.844], [1.514, 6.167, -9.83], [-1.569, 6.266, -9.829], [-6.097, 3.559, -9.828], [-0.071, 3.606, -9.676], [-3.084, 3.468, -9.677], [-1.46, 0.926, -9.672], [1.523, 6.204, -7.916], [-1.543, 6.241, -7.915], [3.076, 3.555, -7.926], [-6.132, 3.549, -7.913], [-0.019, 3.569, -7.818], [-3.08, 3.531, -7.818], [-1.516, 0.899, -7.815], [-3.079, 5.336, -7.271], [3.072, 5.327, -7.269], [1.543, 2.666, -7.269], [-0.013, 5.349, -7.248], [-1.516, 7.998, -7.246], [-4.623, 2.646, -7.247], [-1.538, 2.667, -7.192], [-4.619, 2.658, -5.353], [-3.077, 5.336, -5.364], [-1.538, 2.666, -5.323], [-0.003, 5.338, -5.353], [0.011, 0.001, -5.352], [1.545, 2.663, -5.363], [3.072, 5.326, -5.363], [-6.15, 3.554, -4.718], [3.077, 3.554, -4.725], [-3.082, 3.557, -4.719], [-1.54, 6.22, -4.719], [-1.538, 0.882, -4.719], [0.007, 3.556, -4.719], [1.538, 6.215, -4.719], [-6.153, 3.553, -2.831], [3.077, 3.553, -2.831], [-3.077, 3.553, -2.831], [-1.538, 6.217, -2.831], [-1.538, 0.888, -2.831], [0.0, 3.553, -2.831], [1.538, 6.217, -2.831], [0.0, 1.776, -2.204], [1.538, 4.441, -2.204], [-4.615, 4.441, -2.204], [4.615, 4.441, -2.204], [-3.077, 1.776, -2.204], [-1.538, 4.441, -2.204], [0.0, 7.105, -2.204], [0.0, 1.776, -0.317], [1.538, 4.441, -0.317], [-4.615, 4.441, -0.317], [4.615, 4.441, -0.317], [-3.077, 1.776, -0.317], [-1.538, 4.441, -0.317], [0.0, 7.105, -0.317], [-4.615, 2.664, 0.307], [-3.077, 5.329, 0.307], [-1.538, 2.664, 0.307], [0.0, 5.329, 0.307], [0.0, 0.0, 0.307], [1.538, 2.664, 0.307], [3.077, 5.329, 0.307], [-4.615, 2.664, 2.2], [-3.077, 5.329, 2.2], [-1.538, 2.664, 2.2], [0.0, 5.329, 2.2], [0.0, 0.0, 2.2], [1.538, 2.664, 2.2], [3.077, 5.329, 2.2], [0.0, 1.776, 2.831], [1.538, 4.441, 2.831], [-4.615, 4.441, 2.831], [4.615, 4.441, 2.831], [-3.077, 1.776, 2.831], [-1.538, 4.441, 2.831], [0.0, 7.105, 2.831], [-0.013, 1.776, 4.724], [1.541, 4.44, 4.734], [-4.622, 4.435, 4.725], [4.626, 4.422, 4.722], [-3.072, 1.774, 4.725], [-1.54, 4.443, 4.726], [0.005, 7.117, 4.729], [-6.171, 3.57, 5.36], [3.091, 3.536, 5.338], [-3.085, 3.554, 5.354], [-1.512, 6.216, 5.362], [-1.546, 0.856, 5.338], [-0.012, 3.553, 5.331], [1.544, 6.233, 5.343], [-1.563, 0.807, 7.242], [-3.07, 3.542, 7.262], [-0.03, 3.544, 7.24], [-6.217, 3.614, 7.274], [1.55, 6.228, 7.252], [-1.449, 6.232, 7.277], [3.088, 3.528, 7.248], [-1.57, 2.591, 7.767], [1.517, 2.73, 7.836], [3.033, 5.272, 7.838], [0.074, 5.306, 7.864], [-4.668, 2.725, 7.853], [-2.991, 5.329, 7.851], [-0.004, -0.006, 7.925], [1.545, 4.398, 9.43], [-1.556, 1.993, 9.611], [-5.116, 2.892, 9.664], [-2.606, 5.582, 9.664], [-1.501, 7.906, 10.168], [0.03, 6.002, 10.374], [0.857, 2.288, 10.436], [3.698, 4.902, 10.445], [-3.085, 3.5, 10.871], [-4.572, 5.246, 11.109], [-0.847, 3.948, 11.14], [-3.878, 1.355, 11.146], [1.518, 4.404, 12.152], [-5.416, 3.08, 12.3], [-2.322, 5.745, 12.303], [-1.57, 1.74, 12.304], [-0.049, 6.213, 12.892], [0.734, 2.155, 12.9], [3.854, 4.855, 12.911], [-3.104, 3.525, 13.129], [-0.773, 3.972, 13.936], [2.271, 6.608, 13.938], [3.036, 2.647, 13.943], [6.13, 5.293, 14.018], [-2.333, 5.745, 14.825], [1.511, 4.406, 14.756], [-5.416, 3.077, 14.824], [-1.56, 1.739, 14.821], [-0.025, 6.181, 15.703], [3.816, 4.852, 15.713], [-3.103, 3.518, 15.772], [0.742, 2.189, 15.712], [3.042, 2.639, 16.588], [-0.786, 3.964, 16.585], [6.125, 5.296, 16.612], [2.277, 6.618, 16.585], [-2.338, 5.737, 17.474], [1.51, 4.406, 17.462], [-5.408, 3.076, 17.475], [-1.569, 1.745, 17.49], [0.731, 2.184, 18.382], [-3.098, 3.514, 18.387], [3.818, 4.861, 18.382], [-0.029, 6.184, 18.371], [3.045, 2.632, 19.209], [-0.8, 3.958, 19.244], [6.12, 5.301, 19.257], [2.283, 6.627, 19.245]]}, "structure_relaxed_in_r2scan": {"lattice_angstrom": [[6.153, 5.329, 0.0], [-7.692, 2.664, 0.0], [-4.664, -1.828, 35.062]], "species": ["Ru", "Ru", "Ru", "Ru", "Al", "Al", "Al", "Al", "Ru", "Ru", "Ru", "Ru", "Al", "Al", "Al", "Al", "Si", "Si", "Si", "Si", "Si", "Si", "Si", "C", "C", "C", "C", "C", "C", "C", "Si", "Si", "Si", "Si", "Si", "Si", "Si", "C", "C", "C", "C", "C", "C", "C", "Si", "Si", "Si", "Si", "Si", "Si", "Si", "C", "C", "C", "C", "C", "C", "C", "Si", "Si", "Si", "Si", "Si", "Si", "Si", "C", "C", "C", "C", "C", "C", "C", "Si", "Si", "Si", "Si", "Si", "Si", "Si", "C", "C", "C", "C", "C", "C", "C", "Si", "Si", "Si", "Si", "Si", "Si", "Si", "C", "C", "C", "C", "C", "C", "C", "Si", "Si", "Si", "Si", "Si", "Si", "Si", "C", "C", "C", "C", "C", "C", "C", "Si", "Si", "Si", "Si", "Si", "Si", "Si", "C", "C", "C", "C", "C", "C", "C", "Ru", "Al", "Si", "Si", "Ru", "Si", "Si", "Si", "Si", "Ru", "Ru", "Ru", "Al", "Al", "Al", "Al", "Ru", "Ru", "Ru", "Ru", "Al", "Al", "Al", "Al", "Ru", "Ru", "Ru", "Ru", "Al", "Al", "Al", "Al", "Ru", "Ru", "Ru", "Ru", "Al", "Al", "Al", "Al", "Ru", "Ru", "Ru", "Ru", "Al", "Al", "Al", "Al"], "cartesian_positions_angstrom": [[-3.824, 2.229, -14.939], [-0.757, 4.885, -14.954], [0.0, 0.903, -14.955], [3.088, 3.554, -14.848], [-5.366, 4.033, -14.066], [-1.528, 2.676, -14.109], [1.59, 5.315, -14.065], [-2.325, 6.657, -14.08], [0.016, 7.102, -13.18], [0.769, 3.104, -12.869], [-3.036, 4.455, -12.848], [3.862, 5.803, -12.825], [-3.935, 2.259, -12.526], [0.06, 0.796, -12.535], [-0.692, 4.963, -12.534], [3.08, 3.561, -12.365], [0.005, 7.104, -10.61], [1.454, 4.362, -10.46], [4.595, 4.563, -10.46], [-4.506, 4.407, -10.462], [-1.66, 4.448, -10.345], [-3.022, 1.668, -10.331], [0.05, 1.868, -10.328], [3.079, 3.554, -9.81], [1.516, 6.163, -9.824], [-1.571, 6.263, -9.828], [-6.101, 3.559, -9.83], [-0.07, 3.597, -9.695], [-3.086, 3.471, -9.69], [-1.469, 0.923, -9.671], [1.521, 6.198, -7.907], [-1.545, 6.24, -7.91], [3.076, 3.553, -7.9], [-6.133, 3.547, -7.909], [-0.022, 3.566, -7.826], [-3.08, 3.528, -7.824], [-1.519, 0.898, -7.813], [-3.077, 5.33, -7.268], [3.073, 5.326, -7.262], [1.538, 2.664, -7.268], [-0.015, 5.343, -7.25], [-1.519, 7.997, -7.246], [-4.622, 2.644, -7.251], [-1.54, 2.666, -7.197], [-4.62, 2.657, -5.352], [-3.076, 5.333, -5.36], [-1.539, 2.665, -5.325], [-0.004, 5.336, -5.352], [0.009, -0.001, -5.351], [1.542, 2.662, -5.36], [3.072, 5.326, -5.357], [-6.151, 3.554, -4.722], [3.077, 3.552, -4.728], [-3.082, 3.555, -4.721], [-1.54, 6.218, -4.721], [-1.538, 0.882, -4.721], [0.005, 3.556, -4.721], [1.538, 6.215, -4.721], [-6.153, 3.553, -2.831], [3.077, 3.553, -2.831], [-3.077, 3.553, -2.831], [-1.538, 6.217, -2.831], [-1.538, 0.888, -2.831], [0.0, 3.553, -2.831], [1.538, 6.217, -2.831], [0.0, 1.776, -2.204], [1.538, 4.441, -2.204], [-4.615, 4.441, -2.204], [4.615, 4.441, -2.204], [-3.077, 1.776, -2.204], [-1.538, 4.441, -2.204], [0.0, 7.105, -2.204], [0.0, 1.776, -0.317], [1.538, 4.441, -0.317], [-4.615, 4.441, -0.317], [4.615, 4.441, -0.317], [-3.077, 1.776, -0.317], [-1.538, 4.441, -0.317], [0.0, 7.105, -0.317], [-4.615, 2.664, 0.307], [-3.077, 5.329, 0.307], [-1.538, 2.664, 0.307], [0.0, 5.329, 0.307], [0.0, 0.0, 0.307], [1.538, 2.664, 0.307], [3.077, 5.329, 0.307], [-4.615, 2.664, 2.2], [-3.077, 5.329, 2.2], [-1.538, 2.664, 2.2], [0.0, 5.329, 2.2], [0.0, 0.0, 2.2], [1.538, 2.664, 2.2], [3.077, 5.329, 2.2], [0.0, 1.776, 2.831], [1.538, 4.441, 2.831], [-4.615, 4.441, 2.831], [4.615, 4.441, 2.831], [-3.077, 1.776, 2.831], [-1.538, 4.441, 2.831], [0.0, 7.105, 2.831], [-0.013, 1.779, 4.72], [1.54, 4.443, 4.728], [-4.62, 4.44, 4.722], [4.626, 4.425, 4.716], [-3.074, 1.779, 4.723], [-1.541, 4.445, 4.725], [0.005, 7.121, 4.725], [-6.173, 3.574, 5.358], [3.094, 3.539, 5.333], [-3.086, 3.558, 5.359], [-1.511, 6.223, 5.361], [-1.545, 0.856, 5.333], [-0.014, 3.557, 5.327], [1.544, 6.238, 5.342], [-1.558, 0.823, 7.223], [-3.067, 3.545, 7.261], [-0.026, 3.545, 7.224], [-6.209, 3.615, 7.265], [1.545, 6.229, 7.239], [-1.463, 6.24, 7.267], [3.089, 3.542, 7.229], [-1.56, 2.595, 7.77], [1.524, 2.737, 7.824], [3.033, 5.284, 7.836], [0.067, 5.312, 7.871], [-4.673, 2.722, 7.859], [-2.994, 5.342, 7.854], [-0.006, 0.004, 7.924], [1.55, 4.366, 9.471], [-1.529, 1.964, 9.593], [-5.113, 2.871, 9.664], [-2.616, 5.586, 9.661], [-1.5, 7.892, 10.308], [-0.002, 5.957, 10.298], [0.879, 2.268, 10.437], [3.675, 4.895, 10.44], [-3.072, 3.494, 10.819], [-4.559, 5.231, 11.144], [-0.844, 3.921, 11.166], [-3.884, 1.357, 11.159], [1.525, 4.392, 12.145], [-5.404, 3.081, 12.307], [-2.318, 5.719, 12.312], [-1.586, 1.738, 12.308], [-0.056, 6.213, 12.843], [0.72, 2.13, 12.876], [3.872, 4.845, 12.888], [-3.106, 3.511, 13.095], [-0.772, 3.961, 13.91], [2.268, 6.596, 13.915], [3.032, 2.635, 13.91], [6.135, 5.279, 14.028], [-2.337, 5.728, 14.824], [1.513, 4.396, 14.713], [-5.413, 3.064, 14.812], [-1.566, 1.728, 14.826], [-0.023, 6.167, 15.663], [3.814, 4.841, 15.713], [-3.11, 3.5, 15.773], [0.742, 2.179, 15.702], [3.041, 2.629, 16.545], [-0.791, 3.956, 16.559], [6.129, 5.278, 16.617], [2.271, 6.6, 16.567], [-2.359, 5.724, 17.47], [1.513, 4.384, 17.438], [-5.398, 3.072, 17.459], [-1.579, 1.737, 17.487], [0.723, 2.17, 18.375], [-3.097, 3.503, 18.4], [3.817, 4.861, 18.383], [-0.035, 6.168, 18.339], [3.042, 2.63, 19.156], [-0.806, 3.943, 19.244], [6.115, 5.287, 19.258], [2.279, 6.616, 19.234]]}}], "notes_on_the_results": {"notes": ["the search could add or remove atoms at the chemical potentials given, as if from a reservoir, and the interface energy includes what that gained; had the two crystals been their only source, with pure elements left over, the same cells would give 2.49 J/m², or less if those elements reacted in turn"]}, "run_times": ["structure search with the learned potential PET-MAD (176 atoms): 791 s on 16 vCPUs (AMD EPYC).", "r²SCAN relaxation in our DFT code (176 atoms): 182 s on 16 vCPUs (Intel Xeon).", "r²SCAN single point in our DFT code (176 atoms): 621 s on 16 vCPUs (AMD EPYC)."]}